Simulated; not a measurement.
{"formula": "Ca3Sn2N2", "space_group": "I4/mmm", "property": "orbital make-up of the electronic states", "method": {"name": "r²SCAN, with Löwdin's projections of the states", "program": "our DFT code", "known_error": "In our tests on 61 crystals, our DFT code and VASP agreed within 0.05 eV on a centre and 1 point on a share nine times in ten, but another choice of orbitals often changes a share by 10 to 60% of itself, and typically moves a centre by 0.1 eV, or by 0.3 for an early metal's d and 0.7 for a metal's p."}, "notes": ["Our DFT code projects the states on free atoms' orbitals, made orthogonal by Löwdin's method, and our own script averages over energy, so counts and shares are approximate.", "A shell's centre is the mean energy of the middle 80% of its filled states, over all its element's atoms, and its marks are the means around their 10% and 90% points. Its count includes its share of the bonds, so a formally empty shell has one too.", "What a shell has below the lowest energy that is counted, as in the 2s bands of N, O and F, is left out, so its count can be short.", "Energies are from the Fermi level, and states are counted down to −12 eV, or −17 for Sn 5s. A shell may have gaps between its marks, so its centre is a mean and needn't be a level. Weight in a distant band can pull a mark far out, and the centre too.", "Densities of states are of both spins, and are converged to about 5%, except beside narrow peaks and in dips. Those at the Fermi level are averaged over about 0.1 eV, so beside a steep edge they take in its tail.", "The rest of the states lies in shells that aren't named, such as most elements' outer s, or in no orbital, as between the atoms. Most metals' empty p shells aren't projected on, so their neighbours' counts and shares take in part of that weight.", "The empty d shell of Ca is projected on for the shares, and not for the counts.", "The d shell of Ca is wide enough to take in part of the neighbours' states, so its weight at the Fermi level can be too high.", "These states are calculated without spin–orbit coupling, which would split Sn 5p."], "values": {"filled_shells": {"Sn 5s": {"electrons_per_atom": 1.5, "centre_eV": -7.14, "lower_mark_eV": -11.1, "upper_mark_eV": -3.9}, "Sn 5p": {"electrons_per_atom": 2.8, "centre_eV": -2.62, "lower_mark_eV": -5.3, "upper_mark_eV": -0.7}, "N 2p": {"electrons_per_atom": 4.6, "centre_eV": -2.41, "lower_mark_eV": -4.3, "upper_mark_eV": -1.2}}, "states_at_the_fermi_level_per_eV_per_atom": 0.28, "mean_states_per_eV_per_atom_in_ranges_from_the_fermi_level": {"−1.5 to 0 eV": 0.33, "−0.3 to 0 eV": 0.28, "0 to 0.3 eV": 0.24, "0 to 1.5 eV": 0.26}, "shares_at_the_fermi_level_percent": {"Sn 5p": 36, "Ca 3d": 30, "N 2p": 24, "Sn 5s": 3, "the rest": 7}, "states_at_the_fermi_level_per_eV_per_atom_of_its_element": {"Ca 3d": 0.2, "Sn 5s": 0.033, "Sn 5p": 0.35, "N 2p": 0.23}}, "structure": {"cell": {"a": 3.594, "c": 21.69}, "sites": [["Ca", "2a", 0, 0, 0], ["Ca", "4e", 0, 0, 0.1986], ["Sn", "4e", 0, 0, 0.403], ["N", "4e", 0, 0, 0.3082]], "relaxed_in": "r²SCAN", "starting_structure": "a calculated one, made by putting other elements into a structure from the Materials Project or the Crystallography Open Database and relaxing it with the learned potential PET-OMat"}, "ground_state": {"method": "r²SCAN", "program": "our DFT code", "energy_above_hull_meV_per_atom": 1, "magnetic_order": "none"}, "notes_on_the_results": {"notes": ["Within 1.5 eV of the Fermi level the density of states, per eV and atom and averaged over about 0.1 eV, is highest (0.57) at the lower end of that range. Within 1.5 eV of the Fermi level it is lowest (0.17) at the upper end of that range."]}, "run_times": {"this_property": ["Our DFT code, r²SCAN single point with density of states, 2 runs (7 atoms, 10×10×10 k-mesh, 19×19×19 k-mesh for the density of states): 20 to 21 s each on 16 vCPUs (AMD EPYC).", "Of these, the runs added for the analysis of the shells (methods run: r²SCAN) used 5.6 vCPU-minutes.", "Of these, the runs added for the analysis of the Fermi level (methods run: r²SCAN) used 5.3 vCPU-minutes.", "A calculation may also rest on runs that weren't added for it."]}}